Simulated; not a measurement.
{"property": "binding of a point defect to a dislocation", "host": "SiC", "host_structure": "zinc-blende", "dislocation": "perfect screw dislocation", "burgers_vector": "1/2⟨110⟩, 3.08 Å long", "line": "⟨110⟩", "form": "glide set, reconstructed with a double period, which in r²SCAN lies 0.05 eV/Å above the lowest form found", "defect": "interstitial C", "series": ["Interstitials at the perfect screw dislocation (glide set) in 3C-SiC, by defect", "Interstitial C at the dislocations of 3C-SiC, by dislocation"], "definition": "The defect's energy in the perfect crystal less that at its best place found at the core, each over the same cell without it, so that a positive value means attraction. The defect is defined by the atoms added and removed, and may take any shape. The main value has the Fermi level at the middle of each method's own gap, and on each side the charge that HSE06 makes stable there, among those found. The cores' own bands keep their filling.", "cell": "A periodic cell of 576 atoms, 12.3 Å long along the line, has two straight dislocations of opposite sign. Each lies 15 Å from the nearest other, and the cell was strained to cancel its mean stress, except along the line. They were begun undissociated, and the cell is too small for widely split partials. One dislocation takes the defect.", "method": "Plane-wave PAW DFT in our DFT code, at 0 K, with no vibrations or spin–orbit coupling. Every run has a cutoff of 330 eV (the middle of its fade, and below the program's default for many elements) and Gaussian smearing of 0.01 eV. r²SCAN relaxed the structures, at its own lattice. The values in HSE06 and a dielectric-dependent r²SCAN hybrid (15.3% exact exchange, which is 1/ε∞ in r²SCAN) are single points on those. Each supercell's energy follows our DFT code's search for lower electronic states, magnetic ones included. The reference is a perfect supercell of 576 atoms with the same length along the line. Forces are under 0.02 eV/Å, at the k-point (¼, ¼, ¼). Charged cells have Kumagai and Oba's correction, with r²SCAN's static permittivity (a mean of 9.8), and the two cells are aligned by the potential at the atoms farthest from the cores. A charge counts only where our own test finds its carriers bound to the defect, and not spread through the cell or along a core. A carrier that only a hybrid's own relaxation would trap is missed.", "search": "At the core the learned potential PET-MAD made 96 relaxations, from unlike hollows and other places and from random leaps. At each charge of the main search another learned potential relaxed 76 starts. In 200 more in all, the interstitial had changed places with a near atom. DFT relaxed 22 structures: the lowest of those, and at other charges its own lowest and some with a bond opened. The perfect crystal was searched likewise, with 10 in DFT.", "known_errors": "This kind of calculation missed its small check against measurements. In Si, r²SCAN binds neutral O 44% and neutral B 90% more strongly than measured, and neutral Au 53% more weakly, though measurements average over sites. A weaker check of sites, mostly against images of nitride alloys, passed with 9 of 10: in eight cases in GaN, AlN and diamond (four from one experiment) r²SCAN puts the solute on the observed side of the core, as its size alone would, and in GaN it picks the dislocation that gathers more Al, but not the one that gathers more Mg. Binding energies in other hosts, and the charge levels, are unchecked. In 15 repeats, a cell with 1.8 times the atoms changed r²SCAN's binding by 0.025 eV (3%) on average, and by up to 0.08 eV (20%) for a charged dopant in GaAs. In 5, a longer line changed it by 0.016 eV (1%) on average. In 29 random cases, two searches from different seeds, one twice as wide and neither with exchanges of atoms, gave main values within 0.05 eV in 25. For a vacancy and an interstitial in SiC they differed by 0.6 and 0.7 eV (19 and 66%). In 6 cases the energy at some charge differed by over 0.1 eV, so the other charges and the levels are less sure. On 67 bindings in 14 semiconductors, r²SCAN in VASP differed by 0.024 eV (2%) on average, and at most by 0.18 eV (43%), for Cu in InP. That leaves out five in which VASP ended in another spin state, and those in which it gave no value. In 58 tests of r²SCAN, PBEsol and RPBE on small cells, these settings gave forces within 0.5% of those at 600 eV with the default cores.", "doubts": ["Some of these results are doubtful; see the notes after them."], "charge": {"at_the_core": 2, "in_the_perfect_crystal": 1}, "binding_energy_eV": {"r²SCAN": 3.73, "HSE06": 3.88, "dielectric-dependent r²SCAN hybrid": 3.83}, "agreement": "All find attraction. They span 0.15 eV, or 4% of their mean size.", "by_charge": {"+2": {"r²SCAN at the core": "a central C with 2 C at 1.30–1.31 Å, 0.0 μB", "r²SCAN in the perfect crystal": "2 C at 0.62–0.65 Å from the defect's middle, 0.0 μB", "binding_eV": {"r²SCAN": 3.9, "HSE06": 3.96}}, "+1": {"r²SCAN at the core": "a central C with 2 C at 1.35–1.37 Å, 1.0 μB", "r²SCAN in the perfect crystal": "2 C at 0.65–0.67 Å from the defect's middle, 1.0 μB", "binding_eV": {"r²SCAN": 3.77, "HSE06": 3.79}}, "0": {"r²SCAN at the core": "a central C with 3 Si at 1.82–1.90 Å, 0.0 μB", "r²SCAN in the perfect crystal": "2 C at 0.69 Å from the defect's middle, 2.0 μB", "binding_eV": {"r²SCAN": 3.92, "HSE06": 3.89}}, "−1": {"r²SCAN at the core": "a central C with 4 Si at 1.83–2.18 Å, 1.0 μB", "r²SCAN in the perfect crystal": "not calculated"}, "−2": {"r²SCAN at the core": "a central C with 4 Si at 1.82–2.05 Å, 0.0 μB", "r²SCAN in the perfect crystal": "leaves electrons in a band"}}, "charge_levels": {"about": "Transitions between the charges that count, in eV above the perfect crystal's valence edge, so with no shallow, hydrogen-like ones. HSE06 has only the charges that r²SCAN makes stable, or nearly so, in or near its gap, at the core or in the crystal. The core's are given only within the window in which the clean core stays neutral, as judged by the clean array's bands and by opening a bond to trap two carriers.", "r²SCAN": {"crystal's_gap": 1.72, "in_the_perfect_crystal": {"+2/+1": 0.69, "+1/0": 1.31}, "window": [0.28, 1.72], "at_the_core": {"+2/+1": 0.82, "+1/−1": 1.06, "−1/−2": 1.64}, "binding_eV_with_the_Fermi_level_at_the_window's_ends": [3.9, 4.76]}, "HSE06": {"crystal's_gap": 2.23, "in_the_perfect_crystal": {"+2/+1": 1.03, "+1/0": 1.74}, "window": [0.49, 2.23], "at_the_core": {"+2/+1": 1.21, "+1/−1": 1.49, "−1/−2": 2.01}, "binding_eV_with_the_Fermi_level_at_the_window's_ends": [3.96, 4.99]}}, "by_place": {"about": "r²SCAN's binding at each unlike place that it relaxed, with the charge 0 there and in the perfect crystal.", "columns": ["x from the core's middle (Å)", "y", "the clean site's volume (% over the crystal's)", "nearest atoms", "binding (eV)"], "rows": [[0.2, 0.0, 7.2, "a central C with 3 Si at 1.82–1.90 Å, with 0 μB, for 2 in the crystal", 3.92], [0.1, -0.6, 5.8, "a central C with 2 C + 1 Si at 1.41–2.06 Å, with 0 μB, for 2 in the crystal", 3.78], [1.9, 0.1, 1.2, "3 C + 1 Si at 0.50–1.80 Å from the defect's middle, with 0 μB, for 2 in the crystal", 3.54], [0.3, 0.0, 7.2, "a central C with 1 C + 3 Si at 1.52–2.02 Å, with 0 μB, for 2 in the crystal", 3.47], [0.4, 0.0, 3.2, "3 C + 2 Si at 0.58–1.95 Å from the defect's middle, with 0 μB, for 2 in the crystal", 3.06]]}, "structures_in_r²SCAN": {"about": "Of the main states. Atoms are given in Å from the middle of the defect, with z along the line, and at the core y normal to {111}. The crystal's nearest neighbours are 1.89 Å apart. An interstitial's clean site is the six nearest atoms of the clean cell.", "clean_core": {"period_ang": 6.16, "in_6.16_ang_of_line": {"rings_of_3_4_5_or_7_atoms": {"5": 4, "7": 8}, "atoms_without_their_four_usual_neighbours": {"C bonded to 1 C and 3 Si": 2, "Si bonded to 3 C and 1 Si": 2}}, "shortest_and_longest_bonds_ang": {"Si–C": [1.82, 2.04], "C–C": [1.68, 1.68], "Si–Si": [2.52, 2.52]}, "least_and_greatest_bond_angle_deg": [89, 128]}, "at_the_core": {"ang_from_the_core's_middle": 0.5, "clean_site's_Voronoi_volume_percent_over_the_crystal's": 4.3, "electron's_potential_energy_at_the_clean_site_over_the_far_atoms'_eV": -0.16, "nearest_atoms": "a central C with 2 C at 1.30–1.31 Å", "host_atoms_that_moved_over_0.3_bonds": 1, "moment_added_to_the_cell_muB": 0.0, "charge_correction_eV": 0.38, "atoms": ["C 0.00 0.00 0.00", "C 0.10 -0.11 -1.29", "C 0.14 -0.05 1.30", "Si 1.90 0.73 -1.24", "Si -0.01 -2.04 1.24", "Si -1.28 0.92 -2.04", "Si -1.29 0.90 2.05", "Si 1.86 0.71 1.85", "Si 0.00 -2.00 -1.85", "C 2.71 0.02 0.25", "C 0.93 -2.56 -0.26", "C -1.80 -2.41 0.82", "C 1.63 2.54 -0.80", "C -2.85 0.15 -1.32", "C -1.13 2.64 1.32", "Si 2.71 -1.88 -0.01", "Si -2.76 -1.74 -0.88"]}, "in_the_perfect_crystal": {"nearest_atoms": "2 C at 0.65–0.67 Å from the defect's middle", "host_atoms_that_moved_over_0.3_bonds": 1, "moment_added_to_the_cell_muB": 1.0, "charge_correction_eV": 0.1, "atoms": ["C 0.53 -0.37 0.00", "C -0.54 0.38 0.00", "Si 0.08 -2.14 -0.05", "Si 2.05 0.64 0.06", "Si -1.05 0.81 1.70", "Si -1.11 0.72 -1.70", "C -1.76 -2.50 -0.02", "C 1.77 2.49 0.02", "C -0.01 0.03 3.06", "C -0.03 0.00 -3.06", "C 0.92 -2.56 1.56", "C 2.72 -0.01 -1.56", "C -0.93 2.57 -1.56", "C -2.74 0.02 1.56", "C 0.93 -2.61 -1.62", "C 2.77 -0.01 1.62", "C -0.93 2.64 1.59", "C -2.80 0.00 -1.60"]}}, "notes_on_the_results": {"doubts": ["This form of the core is metastable, and its atoms have moved, so part of the binding may be its own fall towards a lower form."]}, "run_times": ["r²SCAN relaxation of the host alone in the dipole's cell, with a search for lower electronic states, in our DFT code (576 atoms): 334 s on 16 vCPUs (AMD EPYC).", "a search of a defect's sites and shapes, with the learned potential PET-MAD, 2 runs (576 atoms): 367 to 566 s each on 16 vCPUs (Intel Xeon).", "r²SCAN relaxation of the defect in the dipole's cell, with a search for lower electronic states, in our DFT code, 22 runs (577 atoms): 19 to 43 s each on one H100.", "relaxations with a learned potential, and not DFT, 16 runs (577 atoms): 7 to 30 s each on one shared H100.", "HSE06 single point of the defect in the dipole's cell, with a search for lower electronic states, in our DFT code, 5 runs (577 atoms): 30 to 40 s each on one H100.", "HSE06 single point of the host alone in the dipole's cell, with a search for lower electronic states, in our DFT code (576 atoms): 31 s on one H100.", "r²SCAN relaxation of carriers that the clean core traps, in the dipole's cell, with a search for lower electronic states, in our DFT code, 4 runs (576 atoms): 308 to 1,838 s each on 16 vCPUs (AMD EPYC).", "HSE06 single point of carriers that the clean core traps, in the dipole's cell, with a search for lower electronic states, in our DFT code (576 atoms): 28 s on one H200.", "HSE06 single point of carriers that the clean core traps, in the dipole's cell, with a search for lower electronic states, in our DFT code (576 atoms): 31 s on one H100.", "dielectric-dependent r²SCAN hybrid single point of the defect in the dipole's cell, with a search for lower electronic states, in our DFT code (577 atoms): 39 s on one H100.", "dielectric-dependent r²SCAN hybrid single point of the host alone in the dipole's cell, with a search for lower electronic states, in our DFT code (576 atoms): 40 s on one H200.", "r²SCAN relaxation of the host alone in the perfect supercell, with a search for lower electronic states, in our DFT code (576 atoms): 245 s on 16 vCPUs (AMD EPYC).", "r²SCAN relaxation of the defect in the perfect supercell, with a search for lower electronic states, in our DFT code, 10 runs (577 atoms): 18 to 110 s each on one H100.", "HSE06 single point of the defect in the perfect supercell, with a search for lower electronic states, in our DFT code, 3 runs (577 atoms): 29 to 35 s each on one H100.", "HSE06 single point of the host alone in the perfect supercell, with a search for lower electronic states, in our DFT code (576 atoms): 29 s on one H200.", "dielectric-dependent r²SCAN hybrid single point of the defect in the perfect supercell, with a search for lower electronic states, in our DFT code (577 atoms): 46 s on one H100.", "dielectric-dependent r²SCAN hybrid single point of the host alone in the perfect supercell, with a search for lower electronic states, in our DFT code (576 atoms): 36 s on one H200."]}